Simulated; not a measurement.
{"formula": "Hf2PdCu", "space_group": "P4/mmm", "property": "electric field gradients and quadrupole couplings", "method": {"name": "r²SCAN", "program": "our DFT code", "known_error": "In our tests on 74 crystals, 83 quadrupole couplings of various elements lay typically 10% from the measured ones, and within 25% four times in five, though small ones can be far off."}, "notes": ["The gradients are for atoms at rest. Vzz is the tensor's principal value of largest size. A coupling is the size of eQVzz/h, for the isotope's tabulated quadrupole moment Q (Stone, IAEA, INDC(NDS)-0833, 2021).", "Spin–orbit coupling is left out, which can move the gradients at and beside Hf. In our tests it moved some heavy elements' by next to nothing, and Bi's in Bi₂Se₃ by over half.", "The gradient at Pd is what is left of large parts that cancel. In our repeats of gradients over 0.3 × 10²¹ V/m² that passed our other checks, our DFT code's and VASP's sizes differed by over a quarter at 3 of 36 sites of Pd and 12 of 55 of Pt."], "caution": "Some of these results are doubtful; see the notes after them.", "values": {"sites": {"Hf": {"Vzz_1e21_V_per_m2": 0.45, "asymmetry": 0.0, "isotope": "177Hf", "quadrupole_coupling_size_MHz": 36.9, "highest_NQR_line_MHz": 7.91}, "Pd": {"Vzz_1e21_V_per_m2": -4.54, "asymmetry": 0.0, "isotope": "105Pd", "quadrupole_coupling_size_MHz": 72.5, "highest_NQR_line_MHz": 21.8}, "Cu": {"Vzz_1e21_V_per_m2": 2.44, "asymmetry": 0.0, "Vzz_axis": "along c", "isotope": "63Cu", "quadrupole_coupling_size_MHz": 13.0, "highest_NQR_line_MHz": 6.49}}}, "structure": {"cell": {"a": 3.275, "c": 6.478}, "sites": [["Hf", "2g", 0, 0, 0.2576], ["Pd", "1c", 0.5, 0.5, 0], ["Cu", "1d", 0.5, 0.5, 0.5]], "relaxed_in": "r²SCAN", "starting_structure": "a calculated one from the Alexandria database"}, "ground_state": {"method": "r²SCAN", "program": "our DFT code", "energy_above_hull_meV_per_atom": 86, "magnetic_order": "none"}, "notes_on_the_results": {"notes": ["By Löwdin's projections, Cu's d orbitals hold 9.63 electrons, and dxy + dx²−y² − (dxz + dyz)/2 − dz² is 0.00, with z along the axis of Vzz. These counts move charge from anions to cations, so they compare only between sites with like neighbours, and to about 0.03 electron. A positive imbalance makes Vzz more positive, but uneven p orbitals, which aren't counted, often outweigh it.", "At Hf and Pd, a coarser mesh of k-points may change the gradient by up to a quarter, or by 0.04 × 10²¹ V/m² where it is small."]}, "run_times": {"this_property": ["Our DFT code, r²SCAN single point with electric field gradients (4 atoms, 13,824 k-points): 14 s on 16 vCPUs (AMD EPYC).", "Our DFT code, r²SCAN single point with electric field gradients (4 atoms, 5,776 k-points): 32 s on 4 vCPUs (AMD EPYC).", "Our DFT code, r²SCAN single point (4 atoms, 2,800 k-points): 21 s on 4 vCPUs (AMD EPYC).", "Together these used 7.3 vCPU-minutes."]}}